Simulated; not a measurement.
{"formula": "AgBiTeSe", "space_group": "P6_3mc", "property": "refractive index and optical absorption", "method": {"name": "r²SCAN+rVV10 by independent particles, moved to HSE06's gap, without excitons, local fields, phonons or spin–orbit coupling", "program": "dft", "known_error": "In our test on PbTe, whose gap spin–orbit coupling nearly closes, this method falsely made it a solar cell of 28% efficiency."}, "notes": ["If p, d or f levels of Bi and Te form a band edge, spin–orbit coupling mixes them, which can shrink the spread between polarisations.", "The onsets share the error of HSE06's gap. In our tests on 56 compounds of Tl, Pb or Bi, HSE06 without spin–orbit coupling missed the measured gap by 0.5 eV on average, and was usually too wide.", "The remaining notes are on the crystal's structure and ground state.", "The ground state's two gaps alone don't show whether spin–orbit coupling has inverted the bands.", "r²SCAN+rVV10 puts Cu's and Ag's filled d levels too high, so such a compound's gap is typically 0.6 to 1.1 eV too narrow, and can close.", "With spin–orbit coupling a gap in r²SCAN+rVV10 is usually too narrow, unless the bands are inverted, so it needn't be nearer the real one than the gap without."], "caution": "Some of these results are doubtful; see the notes after them.", "values": {"refractive_index_at_long_wavelengths": 4.07, "electronic_permittivity": 16.5, "refractive_index_at_589_nm": 4.99, "refractive_index_at_589_nm_by_polarisation": {"across c": 5.21, "along c": 4.61}, "birefringence_at_long_wavelengths": 0.634, "birefringence_at_589_nm": 0.6, "abbe_number": null, "onset_of_direct_absorption_at_1_per_μm_eV": 1.31, "onset_above_band_gap_eV": 0.01, "onset_of_direct_absorption_at_10_per_μm_eV": 1.52, "direct_absorption_at_589_nm_per_μm": 44, "efficiency_of_an_ideal_solar_cell_0.5_μm_thick_by_direct_absorption_percent": 32.5}, "structure": {"cell": {"a": 4.369, "c": 14.462}, "sites": [["Ag", "2a", 0, 0, 0], ["Bi", "2b", "1/3", "2/3", 0.2229], ["Te", "2b", "1/3", "2/3", 0.5858], ["Se", "2a", 0, 0, 0.3213]], "relaxed_in": "r²SCAN+rVV10", "starting_structure": "a calculated one from the Alexandria database"}, "ground_state": {"method": "r²SCAN+rVV10", "program": "dft", "energy_above_hull_meV_per_atom": 42, "magnetic_order": "none"}, "notes_on_the_results": {"notes": ["Spin–orbit coupling takes much of HSE06's gap, so this spectrum, which lacks it, may be far from the real one.", "Every transition is moved up by 0.25 eV, which makes the least direct gap 1.29 eV, as in HSE06. That is also its band gap.", "The transition across r²SCAN+rVV10's least direct gap, at Γ, is allowed: its Kane energy 2|p|²/m is 7.96 eV, as a mean over polarisations (12 across c and 0.00 along c). That is summed over the 2 transitions within about 0.03 eV of the lowest.", "Some polarisation reaches 1 per μm at 1.30 eV, and at 1.58 eV all of them do, a spread of 0.28 eV. By axis, it is first reached at 1.30 eV across c and 1.58 eV along c.", "Up to 8 eV, the mean ε₂, smoothed, has peaks of 26 at 2.5 eV, 5.2 at 6.0 eV and 4.5 at 7.0 eV.", "Light of 589 nm lies above the direct gap, so the index there is the real part of a complex one, which we haven't tested and which can change fast with the wavelength. The mean index doesn't rise from 656 nm to 486, where it is 5.47 and 4.31, so it has no Abbe number.", "Sunlight (AM1.5G) offers 36.0 mA/cm² above the band gap of 1.29 eV, of which a film 500 nm thick on a mirror, with no reflection at its front, absorbs 35.5. With only the radiative loss of a perfect absorber with that gap, a film's efficiency would be 32.5%.", "Spin–orbit coupling, which is left out, narrows the least direct gap by 0.85 eV, and may move the onsets by as much. A solar cell's efficiency could be far from this one.", "Spin–orbit coupling may invert these bands, which would make this spectrum's edge false."]}, "run_times": {"this_property": ["HSE06 single point with band energies (8 atoms, 72 k-points, bands at 4 k-points): 70 s on 16 vCPUs (AMD EPYC).", "r²SCAN+rVV10 single point with independent-particle optics, 2 runs (8 atoms, 98 k-points): 27 s (1 k-point for the optics, 14 empty bands) and 5.4 min (43 empty bands) on 4 vCPUs (AMD EPYC).", "Together these used 42 vCPU-minutes."]}}